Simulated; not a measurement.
{"series": "Monolayers with Sn on the site of a cation beside Cl on the site of an anion", "what_changes": "the host", "about": "These values are gathered from the members' own records, and the series may have further members that aren't given here. A pair of members is compared in the methods that have both. The methods disagree on it if two put it in opposite orders, each by more than any stated margin, and it's otherwise too close to tell if one is within that margin. Signs are counted likewise. A percentage is null where the mean size is within the margin. Agreement between methods doesn't show that they're right.", "quantities": [{"quantity": "the neutral defect's formation energy, with every element from its own phase, in eV", "methods_and_checks": ["Plane-wave DFT, of single defects or pairs in free-standing monolayers, in cells of 72 to 252 sites at Γ, with no spin–orbit coupling. Each charge's lowest shape and spin was searched for, and charged cells are corrected to a lone defect. HSE06, r²SCAN+rVV10 and rev-vdW-DF2 are relaxed on their own lattices. The screened hybrid, whose exact exchange follows the sheet's screening, is a single point on HSE06's structure. X_Y is X on a site of Y, v a vacancy, ad an adatom and i an interstitial. The levels missed their lab check, by about 15% of the gap against 12 that were measured on substrates, and ordered those no better than chance. HSE06's type of doping was right in 24 of 26 cases. No formation energy was checked against a measurement."], "members": [{"member": "Sn_B–Cl_N in h-BN", "note": "The defect bends or strains the whole cell, so its energies depend on the cell's size, and a substrate would change them.", "HSE06": 7.06, "r²SCAN+rVV10": 6.71, "rev-vdW-DF2": 6.55}, {"member": "Sn_In–Cl_Se in InSe", "HSE06": 0.95, "r²SCAN+rVV10": 0.68, "rev-vdW-DF2": 0.25}], "agreement": {"margin": 0.1, "all methods": {"on_each_member's_sign": {"agree": 2, "disagree": 0}, "on_each_pair's_order": {"agree": 1, "disagree": 0}}, "r²SCAN+rVV10 against HSE06": {"on_each_member's_sign": {"agree": 2, "disagree": 0}, "on_each_pair's_order": {"agree": 1, "disagree": 0}, "mean_difference": -0.31, "mean_absolute_difference_as_percent_of_the_mean_size": 7.7, "mean_absolute_difference_in_changes_between_members_as_percent_of_their_mean_size": 1.3}, "rev-vdW-DF2 against HSE06": {"on_each_member's_sign": {"agree": 2, "disagree": 0}, "on_each_pair's_order": {"agree": 1, "disagree": 0}, "mean_difference": -0.605, "mean_absolute_difference_as_percent_of_the_mean_size": 15.1, "mean_absolute_difference_in_changes_between_members_as_percent_of_their_mean_size": 3.1}}}, {"quantity": "the (+1/0) level, in eV above the middle of each method's own gap", "methods_and_checks": ["Plane-wave DFT, of single defects or pairs in free-standing monolayers, in cells of 72 to 252 sites at Γ, with no spin–orbit coupling. Each charge's lowest shape and spin was searched for, and charged cells are corrected to a lone defect. HSE06, r²SCAN+rVV10 and rev-vdW-DF2 are relaxed on their own lattices. The screened hybrid, whose exact exchange follows the sheet's screening, is a single point on HSE06's structure. X_Y is X on a site of Y, v a vacancy, ad an adatom and i an interstitial. The levels missed their lab check, by about 15% of the gap against 12 that were measured on substrates, and ordered those no better than chance. HSE06's type of doping was right in 24 of 26 cases. No formation energy was checked against a measurement."], "members": [{"member": "Sn_B–Cl_N in h-BN", "note": "HSE06's gap is 5.67 eV.", "HSE06": -1.59, "screened hybrid": -1.43, "r²SCAN+rVV10": -1.91, "rev-vdW-DF2": -1.56}, {"member": "Sn_In–Cl_Se in InSe", "note": "HSE06's gap is 2.27 eV.", "HSE06": -0.36, "screened hybrid": -0.35, "r²SCAN+rVV10": -0.45, "rev-vdW-DF2": -0.39}], "agreement": {"margin": 0.1, "all methods": {"on_each_member's_sign": {"agree": 2, "disagree": 0}, "on_each_pair's_order": {"agree": 1, "disagree": 0}}, "screened hybrid against HSE06": {"on_each_member's_sign": {"agree": 2, "disagree": 0}, "on_each_pair's_order": {"agree": 1, "disagree": 0}, "mean_difference": 0.085, "mean_absolute_difference_as_percent_of_the_mean_size": 8.7, "mean_absolute_difference_in_changes_between_members_as_percent_of_their_mean_size": 12.2}, "r²SCAN+rVV10 against HSE06": {"on_each_member's_sign": {"agree": 2, "disagree": 0}, "on_each_pair's_order": {"agree": 1, "disagree": 0}, "mean_difference": -0.205, "mean_absolute_difference_as_percent_of_the_mean_size": 21.0, "mean_absolute_difference_in_changes_between_members_as_percent_of_their_mean_size": 18.7}, "rev-vdW-DF2 against HSE06": {"on_each_member's_sign": {"agree": 2, "disagree": 0}, "on_each_pair's_order": {"agree": 1, "disagree": 0}, "mean_difference": 0.0, "mean_absolute_difference_as_percent_of_the_mean_size": 3.1, "mean_absolute_difference_in_changes_between_members_as_percent_of_their_mean_size": 4.9}}}, {"quantity": "the (0/-1) level, in eV above the middle of each method's own gap", "methods_and_checks": ["Plane-wave DFT, of single defects or pairs in free-standing monolayers, in cells of 72 to 252 sites at Γ, with no spin–orbit coupling. Each charge's lowest shape and spin was searched for, and charged cells are corrected to a lone defect. HSE06, r²SCAN+rVV10 and rev-vdW-DF2 are relaxed on their own lattices. The screened hybrid, whose exact exchange follows the sheet's screening, is a single point on HSE06's structure. X_Y is X on a site of Y, v a vacancy, ad an adatom and i an interstitial. The levels missed their lab check, by about 15% of the gap against 12 that were measured on substrates, and ordered those no better than chance. HSE06's type of doping was right in 24 of 26 cases. No formation energy was checked against a measurement."], "members": [{"member": "Sn_B–Cl_N in h-BN", "note": "HSE06's gap is 5.67 eV.", "HSE06": 0.74, "screened hybrid": 1.02, "r²SCAN+rVV10": 0.45, "rev-vdW-DF2": 0.49}, {"member": "Sn_In–Cl_Se in InSe", "note": "HSE06's gap is 2.27 eV.", "HSE06": 1.44, "screened hybrid": 1.46, "r²SCAN+rVV10": 1.29}], "agreement": {"margin": 0.1, "all methods": {"on_each_member's_sign": {"agree": 2, "disagree": 0}, "on_each_pair's_order": {"agree": 1, "disagree": 0}}, "screened hybrid against HSE06": {"on_each_member's_sign": {"agree": 2, "disagree": 0}, "on_each_pair's_order": {"agree": 1, "disagree": 0}, "mean_difference": 0.15, "mean_absolute_difference_as_percent_of_the_mean_size": 13.8, "mean_absolute_difference_in_changes_between_members_as_percent_of_their_mean_size": 37.1}, "r²SCAN+rVV10 against HSE06": {"on_each_member's_sign": {"agree": 2, "disagree": 0}, "on_each_pair's_order": {"agree": 1, "disagree": 0}, "mean_difference": -0.22, "mean_absolute_difference_as_percent_of_the_mean_size": 20.2, "mean_absolute_difference_in_changes_between_members_as_percent_of_their_mean_size": 20.0}}}]}